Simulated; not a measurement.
{"formula": "CaLa5Zn3", "space_group": "P6_3/mcm", "property": "relaxed structure and formation energy", "method": {"name": "r²SCAN", "program": "dft", "known_error": "On alloys and other crystals with few anions or none in our tests, it missed measured formation enthalpies by 0.05 eV per atom and volumes by 1.5% on average. Its competing phases and elements may have used any of our builds. Put on one zero, their energies agreed within 0.13 meV per atom in nine of ten, but about one magnetic run in fifty ended in another state."}, "notes": ["A learned potential took the relaxation's first steps, and DFT finished it. No distortion of lower symmetry was looked for, except any that an order of spins or orbitals brings, so the crystal may be unstable against one.", "The hull is built from a list of measured and predicted phases of these elements, in the same method. Most of those were relaxed by a learned potential and then loosely by DFT, which in a few left the potential's cell as it was.", "The states at the Fermi level are averaged over about 0.1 eV.", "A label such as La1 counts that element's sites, in the structure's order.", "The formation energy is relative to fcc Ca, double hcp La and hcp Zn.", "Our list of phases has no other structure of this formula, so none was compared."], "structure": {"cell": {"a": 9.188, "c": 7.225}, "sites": [["Ca", "2b", 0, 0, 0], ["La", "4d", "1/3", "2/3", 0], ["La", "6g", 0.3329, 0, 0.25], ["Zn", "6g", 0.6703, 0, 0.25]], "relaxed_in": "r²SCAN", "before_relaxation": {"source": "a calculated one from the Alexandria database", "space_group": "P6_3/mcm", "cell": {"a": 9.297, "c": 7.083}, "sites": [["Ca", "2b", 0, 0, 0], ["La", "4d", "1/3", "2/3", 0], ["La", "6g", 0.3344, 0, 0.25], ["Zn", "6g", 0.6709, 0, 0.25]]}}, "values": {"formation_energy_eV_per_atom": -0.177, "energy_above_hull_meV_per_atom": 59, "cohesive_energy_eV_per_atom": 3.08, "band_gap_eV": 0.0, "states_at_fermi_level_per_eV_per_atom": 1.06, "unenhanced_sommerfeld_coefficient_mJ_per_K2_per_mol_of_atoms": 2.5, "density_g_per_cm3": 5.85, "volume_Å3_per_atom": 29.34, "magnetic_order": "none", "dimensions_of_bonding": 3, "is_polar": false, "nearest_neighbours_Å": {"La–Zn": 3.04, "Ca–Zn": 3.53, "La–La": 3.56}, "neighbours": {"Ca": "6 Zn at 3.53 Å, 6 La at 3.55 Å and 2 Ca at 3.61 Å", "La1": "8 La (6 at 3.56 and 2 at 3.61 Å) and 6 Zn at 3.57 Å", "La2": "5 Zn (2 at 3.04, 1 at 3.10 and 2 at 3.61 Å), 2 Ca at 3.55 Å and 4 La at 3.56 Å", "Zn": "9 La (3 at 3.04 to 3.10 and 6 at 3.57 to 3.61 Å) and 2 Ca at 3.53 Å"}, "lowest_mixture_of_other_formulas": [{"formula": "La2Zn", "space_group": "I4/mmm", "share_of_atoms": 0.778, "formation_energy_eV_per_atom": -0.242, "structure_is_by_analogy": true}, {"formula": "CaLaZn2", "space_group": "Fm-3m", "share_of_atoms": 0.148, "formation_energy_eV_per_atom": -0.322, "structure_is_from": "the Materials Project"}, {"formula": "Ca", "share_of_atoms": 0.074}], "energy_above_that_mixture_meV_per_atom": 59}, "notes_on_the_results": {"notes": ["No lower state came from starting with parallel or opposed spins."]}, "run_times": {"relaxation_and_ground_state": ["The learned potential PET-MAD, first guess at the structure, which DFT may not use (18 atoms): 17 s on 4 vCPUs (AMD EPYC).", "r²SCAN single point, 7 runs (18 atoms): from 10 s (80 k-points, light settings) to 25 s (36 k-points, spin-polarised) on 4 vCPUs (AMD EPYC), summing to 2.2 min.", "r²SCAN single point, 11 runs (18 atoms): from 8 s (252 k-points) to 62 s (80 k-points, spin-polarised, light settings) on 16 vCPUs, summing to 5.5 min.", "r²SCAN relaxation (18 atoms, 96 k-points, 5 steps): 9 s on 16 vCPUs (AMD EPYC).", "r²SCAN single point with band energies (18 atoms, 150 k-points, bands at 64 k-points): 17 s on 16 vCPUs (AMD EPYC).", "Together these used 1.8 vCPU-hours."]}}